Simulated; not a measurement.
{"material": "amorphous Ge₂₈Sb₁₃Te₅₃Se₆", "family": "selector and phase-change alloys", "design": {"base": "Te", "second": "Se", "second_percent": 6, "third": "Sb", "third_percent": 13, "fourth": "Ge", "fourth_percent": 28}, "nominal_atomic_percent": {"Ge": 28.0, "Sb": 13.0, "Se": 6.0, "Te": 53.0}, "method": "One cell of this glass, which learned potentials quenched from the melt and DFT then relaxed. One cell's values scatter about the glass's. The melts were cooled under a load, which was chosen to bring six trial glasses near their measured densities. So fast a quench leaves more disorder than a real glass has, and the composition may really crystallise or unmix. The cells were relaxed in r²SCAN+rVV10 at one k-point, without spin, first by VASP and then more tightly by our DFT code, which moved this cell's atoms by up to 0.09 Å. The density, the neighbours, the spectrum and HSE06's levels are our DFT code's, of the cells as it left them. The moduli, the formation energy and any dielectric constant are VASP's, of the cells as VASP had left them. A cell counts as relaxed if no force is over 0.15 eV/Å. A learned potential proposes how the ions follow a strain or a field, and directions in which it slides are pinned. That can leave one cell's modulus a fifth too high. The moduli are Voigt's averages, an upper bound. Neighbours are counted within 0.4 Å of the sum of their covalent radii but not across four-membered rings, and their means are over the atoms. The mean bond length averages each kind of bond's median. The formation energy is from the elements' crystals and molecules, whose runs had their own cutoff and k-meshes, with no correction. The electrons' responses are plain r²SCAN's. The spectrum is our DFT code's, of independent electrons on a 2×2×2 mesh, with the empty bands raised by HSE06's shift. Tauc's line is fitted where α is 100,000 to 400,000 per cm. The index is at 1550 nm, from that spectrum alone. The index leaves out the defects' absorption, below the Tauc gap or under 0.25 eV in r²SCAN. A nearly gapless cell's index can be a fifth from the others'. The gap between a cell's HSE06 levels is left out where its gap at Γ in r²SCAN+rVV10 is under 0.25 eV, as such a cell may have a lower state with spin.", "check_against_measurements": {"summary": "Against measurements on chalcogenide films and glasses, this method's mean error, and its root-mean-square error in a change, were: density 3% low and 4% (32 cases, and 1 with no value); Young's modulus 14% low and 20% (32 cases); index 7% high and 11% (18 cases); dielectric constant κ 4% high and 24% (8 cases, and 2 with no value); Tauc gap 22% low and 29% (27 cases). Over amorphous materials of all sorts, they were 1% high and 2% for 50 bond lengths, and 1% high and 13% for 53 coordination numbers. Between like materials the Tauc gap did no better than predicting no change. There were too few cases to judge dielectric constant κ. No formation energy or thermal conductivity was compared. The check didn't have our DFT code's relaxation, spectra and levels, so the errors with those are untested.", "properties": {"density": {"bar": "met", "least_change_taken_as_resolved": "10%"}, "Young's modulus": {"bar": "missed, with an error in a change of 20%, against a bar of 13% and 44% for predicting no change", "least_change_taken_as_resolved": "22%"}, "refractive index": {"bar": "missed, with an error in a change of 11%, against a bar of 3.5% and 22% for predicting no change", "least_change_taken_as_resolved": "13%"}, "mean bond length": {"bar": "missed, with an error in a change of 2.7% among films, against a bar of 2% and 22% for predicting no change", "least_change_taken_as_resolved": "4%"}, "mean coordination number": {"bar": "missed, with an error in a change of 13% (15% among films), against a bar of 10% and 69% for predicting no change", "least_change_taken_as_resolved": "17%"}}, "failed": {"Tauc gap, between like materials": "an error in a change of 29%, against a bar of 9% and 24% for predicting no change"}}, "atoms_in_the_cell": {"Ge": 27, "Sb": 12, "Se": 6, "Te": 51}, "density_g_per_cm3": 5.716, "youngs_modulus_gpa": null, "mean_coordination": 2.792, "mean_bond_length_angstrom": 2.742, "formation_energy_ev_per_atom": 0.001, "refractive_index": 4.733, "tauc_gap_ev": 0.472, "bulk_modulus_gpa": null, "shear_modulus_gpa": null, "hse06_gap_between_levels_at_gamma_ev": null, "failures": ["It gave no response to a field. As VASP had left it, its gap in r²SCAN is under 0.25 eV, which is too narrow for a finite field."], "structure_from_the_learned_potential": {"cubic_cell_side_angstrom": 14.389, "positions_angstrom": {"Ge": [[10.532, 9.961, 14.028], [3.599, 3.814, 12.326], [13.021, 5.289, 6.866], [0.191, 13.029, 13.104], [14.262, 10.894, 9.566], [6.421, 4.86, 5.242], [7.368, 13.236, 0.425], [4.948, 11.54, 6.871], [10.065, 7.529, 2.033], [13.056, 1.786, 1.89], [9.824, 11.352, 3.766], [2.152, 6.044, 0.511], [3.357, 9.644, 11.815], [7.591, 5.433, 13.281], [8.287, 12.29, 7.675], [4.498, 12.996, 12.896], [14.304, 8.323, 12.445], [4.803, 0.591, 8.898], [1.464, 2.043, 9.009], [11.824, 7.069, 8.317], [5.813, 4.303, 7.564], [9.512, 4.957, 1.972], [13.731, 5.075, 3.675], [2.673, 5.952, 11.329], [10.05, 8.479, 11.837], [9.432, 4.901, 9.764], [4.904, 7.669, 4.45]], "Sb": [[12.959, 13.788, 4.516], [13.229, 9.817, 2.828], [7.713, 0.686, 3.749], [12.327, 13.447, 8.813], [9.143, 1.806, 7.245], [7.245, 8.498, 8.648], [2.507, 10.307, 3.924], [2.197, 5.248, 6.915], [5.719, 2.527, 0.839], [12.43, 2.463, 12.212], [2.069, 13.926, 5.92], [7.325, 11.319, 11.451]], "Se": [[0.692, 5.784, 12.876], [11.71, 5.676, 4.713], [7.157, 7.119, 5.029], [2.971, 13.337, 8.294], [7.457, 3.097, 8.836], [8.623, 9.018, 0.862]], "Te": [[0.791, 11.446, 1.134], [10.562, 8.856, 4.354], [11.746, 6.604, 10.904], [4.045, 12.63, 4.245], [6.251, 3.449, 12.157], [3.803, 2.65, 7.185], [11.285, 1.636, 3.735], [7.36, 10.211, 6.235], [11.306, 3.425, 8.43], [8.526, 3.503, 4.685], [9.456, 12.401, 13.232], [0.697, 0.395, 2.76], [13.923, 0.542, 10.695], [6.367, 14.011, 11.323], [9.791, 10.179, 9.737], [0.326, 7.537, 6.222], [11.615, 12.003, 1.964], [0.434, 11.621, 5.907], [13.379, 4.283, 1.237], [6.567, 14.138, 6.757], [13.37, 0.91, 6.973], [1.061, 7.086, 3.491], [4.347, 14.264, 0.767], [5.631, 10.728, 13.655], [4.678, 9.058, 2.343], [1.319, 8.585, 10.06], [4.068, 5.181, 4.12], [5.045, 1.687, 3.54], [9.349, 6.572, 7.542], [10.123, 4.874, 13.657], [12.123, 9.695, 8.103], [12.485, 7.897, 0.874], [3.583, 9.026, 6.3], [9.657, 0.023, 9.728], [8.487, 1.319, 1.043], [0.682, 3.428, 5.196], [7.436, 12.037, 2.918], [9.674, 2.107, 11.671], [2.824, 3.381, 0.431], [0.678, 4.642, 9.302], [12.99, 11.155, 11.967], [4.218, 7.006, 13.408], [6.873, 5.535, 1.406], [10.341, 12.775, 5.95], [12.111, 0.524, 14.206], [7.528, 7.581, 11.709], [5.143, 10.402, 9.552], [4.955, 6.404, 8.776], [1.916, 9.2, 14.273], [2.982, 1.516, 11.243], [2.401, 12.244, 11.528]]}}, "structure_relaxed_by_dft": {"cubic_cell_side_angstrom": 14.459, "positions_angstrom": {"Ge": [[10.612, 9.886, 14.0], [3.602, 3.899, 12.372], [13.115, 5.34, 6.758], [0.056, 13.062, 13.215], [14.153, 10.965, 9.622], [6.535, 4.959, 5.359], [7.399, 13.265, 0.434], [4.938, 11.569, 6.904], [10.136, 7.505, 1.994], [13.045, 1.703, 1.93], [9.849, 11.29, 3.755], [2.146, 5.847, 0.484], [3.385, 9.872, 11.727], [7.656, 5.422, 13.367], [8.34, 12.43, 7.73], [4.496, 13.13, 12.98], [0.095, 8.603, 12.648], [4.884, 0.747, 8.855], [1.617, 2.313, 8.898], [11.846, 7.003, 8.326], [5.884, 4.412, 7.675], [9.592, 4.946, 1.98], [13.958, 5.091, 3.535], [2.711, 6.175, 11.509], [10.101, 8.438, 11.854], [9.489, 4.85, 9.849], [4.899, 7.677, 4.451]], "Sb": [[12.975, 13.786, 4.581], [13.28, 9.78, 2.77], [7.835, 0.671, 3.811], [12.392, 13.454, 8.858], [9.193, 1.847, 7.292], [7.327, 8.505, 8.754], [2.375, 10.257, 4.138], [2.093, 5.652, 6.819], [5.772, 2.559, 0.878], [12.46, 2.349, 12.309], [2.059, 13.998, 6.026], [7.408, 11.321, 11.556]], "Se": [[0.634, 5.996, 13.014], [11.873, 5.653, 4.517], [7.173, 7.237, 5.03], [3.006, 13.57, 8.401], [7.489, 3.069, 8.903], [8.725, 9.054, 0.839]], "Te": [[0.71, 11.474, 1.135], [10.585, 8.798, 4.327], [11.801, 6.587, 10.925], [3.961, 12.541, 4.306], [6.259, 3.459, 12.21], [3.857, 2.771, 7.182], [11.244, 1.512, 3.766], [7.366, 10.293, 6.385], [11.322, 3.448, 8.389], [8.638, 3.572, 4.777], [9.502, 12.367, 13.407], [0.642, 0.472, 2.926], [13.938, 0.49, 10.726], [6.475, 14.022, 11.457], [9.871, 10.169, 9.762], [0.189, 7.653, 6.144], [11.679, 11.95, 1.99], [0.47, 11.67, 6.132], [13.392, 4.143, 1.168], [6.572, 14.185, 6.721], [13.433, 0.84, 6.985], [1.297, 6.939, 2.81], [4.353, 14.413, 0.776], [5.643, 10.884, 13.762], [4.661, 9.198, 2.438], [1.353, 8.794, 10.146], [4.232, 5.129, 4.112], [5.142, 1.632, 3.566], [9.301, 6.595, 7.629], [10.171, 4.852, 13.744], [12.182, 9.652, 8.089], [12.511, 7.95, 0.699], [3.634, 9.005, 6.417], [9.685, 14.377, 9.838], [8.444, 1.367, 1.061], [0.815, 3.545, 5.2], [7.469, 12.151, 2.925], [9.711, 2.069, 11.717], [2.654, 3.254, 0.37], [0.78, 4.873, 9.261], [12.956, 11.147, 12.076], [4.202, 7.001, 13.787], [6.945, 5.624, 1.402], [10.384, 12.653, 5.97], [12.118, 0.414, 14.322], [7.539, 7.598, 11.829], [5.149, 10.538, 9.645], [5.06, 6.5, 8.918], [2.116, 9.332, 14.38], [2.942, 1.667, 11.18], [2.37, 12.383, 11.639]]}}, "structure_as_vasp_had_left_it": {"cubic_cell_side_angstrom": 14.465, "positions_angstrom": {"Ge": [[10.607, 9.882, 13.992], [3.598, 3.893, 12.378], [13.13, 5.33, 6.782], [0.058, 13.076, 13.216], [14.162, 10.959, 9.617], [6.525, 4.95, 5.374], [7.4, 13.286, 0.427], [4.941, 11.57, 6.908], [10.145, 7.519, 2.005], [13.06, 1.734, 1.915], [9.864, 11.33, 3.742], [2.146, 5.86, 0.483], [3.395, 9.858, 11.745], [7.66, 5.427, 13.375], [8.346, 12.439, 7.723], [4.502, 13.133, 12.985], [0.092, 8.598, 12.65], [4.869, 0.711, 8.869], [1.594, 2.241, 8.937], [11.859, 7.004, 8.341], [5.875, 4.396, 7.691], [9.599, 4.95, 1.994], [13.957, 5.112, 3.558], [2.68, 6.155, 11.487], [10.094, 8.448, 11.851], [9.48, 4.845, 9.865], [4.896, 7.681, 4.467]], "Sb": [[12.979, 13.819, 4.557], [13.295, 9.817, 2.792], [7.844, 0.689, 3.811], [12.436, 13.45, 8.836], [9.199, 1.825, 7.318], [7.326, 8.502, 8.746], [2.399, 10.276, 4.103], [2.111, 5.596, 6.864], [5.778, 2.578, 0.87], [12.43, 2.398, 12.253], [2.042, 14.005, 6.011], [7.417, 11.311, 11.563]], "Se": [[0.619, 5.991, 13.027], [11.873, 5.677, 4.545], [7.169, 7.232, 5.052], [2.985, 13.542, 8.389], [7.49, 3.066, 8.924], [8.726, 9.06, 0.837]], "Te": [[0.733, 11.488, 1.139], [10.594, 8.838, 4.329], [11.813, 6.608, 10.945], [3.983, 12.564, 4.309], [6.26, 3.461, 12.214], [3.851, 2.743, 7.198], [11.261, 1.56, 3.759], [7.375, 10.299, 6.373], [11.333, 3.439, 8.432], [8.637, 3.576, 4.78], [9.518, 12.374, 13.413], [0.651, 0.484, 2.898], [13.947, 0.492, 10.731], [6.492, 14.019, 11.459], [9.858, 10.178, 9.758], [0.217, 7.628, 6.186], [11.704, 11.996, 1.982], [0.44, 11.673, 6.081], [13.404, 4.184, 1.177], [6.594, 14.217, 6.723], [13.453, 0.862, 6.976], [1.296, 6.952, 2.833], [4.372, 14.423, 0.779], [5.646, 10.883, 13.776], [4.682, 9.186, 2.433], [1.365, 8.772, 10.15], [4.21, 5.134, 4.136], [5.141, 1.641, 3.561], [9.315, 6.586, 7.634], [10.179, 4.86, 13.753], [12.185, 9.655, 8.08], [12.522, 7.991, 0.703], [3.622, 9.028, 6.421], [9.694, 14.365, 9.828], [8.458, 1.38, 1.053], [0.805, 3.533, 5.204], [7.473, 12.165, 2.921], [9.67, 2.035, 11.734], [2.658, 3.26, 0.38], [0.749, 4.812, 9.29], [12.968, 11.144, 12.078], [4.201, 7.001, 13.76], [6.946, 5.633, 1.407], [10.401, 12.684, 5.968], [12.138, 0.468, 14.298], [7.533, 7.604, 11.829], [5.159, 10.533, 9.65], [5.044, 6.487, 8.934], [2.119, 9.325, 14.392], [2.964, 1.634, 11.213], [2.374, 12.376, 11.64]]}}, "notes_on_the_results": {"why_null": "Values of hse06_gap_between_levels_at_gamma_ev that aren't known to be sound are left out. Values of youngs_modulus_gpa, bulk_modulus_gpa and shear_modulus_gpa that aren't known to be sound are left out."}, "run_times": ["melt and quench on a learned NEP in LAMMPS, and an anneal on PET-MAD-S 1.6, 6 runs (96 to 104 atoms): 714 to 967 s each on 4 vCPUs (Intel Xeon).", "r²SCAN+rVV10 relaxation in our DFT code, 5 runs (96 to 104 atoms): 79 to 153 s each on 8 vCPUs (AMD EPYC).", "r²SCAN optical spectrum and HSE06 levels in our DFT code, 5 runs (96 to 104 atoms): 134 to 302 s each on 16 vCPUs (AMD EPYC, Intel Xeon)."]}